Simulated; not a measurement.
{"formula": "BiRhSe", "space_group": "P2_13", "property": "point defect", "of": {"defect": "O on Se's site"}, "method": {"name": "r²SCAN supercell at one k-point, searched from several starting structures in PBEsol, corrected for its size, and set against HSE06's band edges", "program": "VASP 6.6.1, with our DFT code for the band edges and the permittivity, and pydefect 0.10.1 for the correction", "known_error": "This sort of defect wasn't checked systematically, but donors' levels deeper than 0.1 eV were 0.4 eV from measured ones on average, and anion vacancies' 0.6 eV; formation energies were 0.5 eV off for Schottky and Frenkel pairs, nearly all in halides, and a like calculation of neutral oxygen vacancies was 0.8 eV off."}, "notes": ["Charges from +2 to −2 were calculated, in a supercell of 48 atoms whose images lie 11.0 Å apart. There, at one k-point, VASP relaxed 13 defect structures with PBEsol, and then, with r²SCAN, the best at each charge that the defect held. A relaxation stops, often at its first step in the second functional, once it is predicted to gain under 4 meV more in the first or 8 meV in the second, and that gain is counted. One that runs out of steps may have up to 50 meV left. The size correction (after Kumagai and Oba) uses a static permittivity of 35.", "O₂ is taken as no richer than at 1000 K and 1 bar, and all else is at 0 K.", "An electron that might trap itself beside it wasn't sought. Only the nearest neighbours are listed, so longer bonds may be left out.", "The remaining notes are on the crystal's structure and ground state.", "The ground state's two gaps alone don't show whether spin–orbit coupling has inverted the bands.", "Without spin–orbit coupling, the gap in r²SCAN of a compound of Pb, Bi or Po can be far wider than the real one, as it is in PbTe and Bi₂Te₃.", "With spin–orbit coupling a gap in r²SCAN is usually too narrow, unless the bands are inverted, so it needn't be nearer the real one than the gap without."], "structure": {"cell": {"a": 6.34}, "sites": [["Bi", "4a", 0.3709, 0.3709, 0.3709], ["Rh", "4a", 0.0127, 0.0127, 0.0127], ["Se", "4a", 0.6219, 0.6219, 0.6219]], "relaxed_in": "r²SCAN", "starting_structure": "a calculated one from the Materials Project"}, "values": {"host_band_gap_eV": 0.7, "stable_charges": [0], "transition_levels": [], "formation_energy_with_fermi_level_at_valence_band_top_eV": {"0": 1.53}, "formation_energy_with_fermi_level_in_mid_gap_eV": 1.53, "growth_for_these_energies": {"favours_the_defect": "most", "chemical_potentials_from_elements_at_0_K_eV": {"O": -1.88, "Se": -1.05}, "in_equilibrium_with": ["elemental Rh", "solid Bi₂O₃ from the Materials Project", "solid RhBi from the Materials Project"]}}, "ground_state": {"method": "r²SCAN", "program": "our DFT code", "energy_above_hull_meV_per_atom": 0, "magnetic_order": "none"}, "notes_on_the_results": {"notes": ["Aligned by the mean electrostatic potential, HSE06's valence-band top lies 0.23 eV below r²SCAN's, and its conduction-band bottom 0.03 eV above r²SCAN's, whose gap is 0.44 eV with the supercell's settings. These values leave out spin–orbit coupling, which narrows the ground state's gap by 0.11 eV. Unless it is said below, a deep level stays put while those edges move, so its depth changes by that edge's shift.", "The defect is neutral at every Fermi level, with no level in the gap.", "At a charge of 0, it has 1 Bi at 2.21 Å and 3 Rh at 2.49 to 2.66 Å, where Se had 3 Rh at 2.56 Å and 1 Bi at 2.76 Å, and lies 0.3 Å off the site."]}, "run_times": {"this_property": ["Our DFT code, HSE06 single point with band energies (12 atoms, 54 k-points, bands at 4 k-points): 3.2 min on 16 vCPUs (Intel Xeon).", "Our DFT code, HSE06 single point (12 atoms, 54 k-points): 29 s on 16 vCPUs (Intel Xeon).", "Our DFT code, r²SCAN single point with band energies (12 atoms, 5×5×5 k-mesh, bands at 4 k-points): 16 s on 4 vCPUs (Intel Xeon).", "Our DFT code, r²SCAN DFPT Γ-point phonons, permittivity and Born charges with their ground state (12 atoms, 250 k-points, 360-point k-mesh for the field's response in a reduced basis): 33 min on 16 vCPUs (Intel Xeon).", "pydefect, finite-size charge corrections, 12 runs: 1 to 3 s each on 4 vCPUs (AMD EPYC), summing to 24 s.", "Its runs, timed or not, include those on the perfect crystal, and any on an element, but not those behind its hull of competing phases."]}}